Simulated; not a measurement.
{"formula": "BaAlUO5", "space_group": "C2/c", "property": "magnetic ground state among collinear orders", "method": {"name": "r²SCAN+U (U = 1 eV on uranium)", "program": "dft", "known_error": "On oxides and halides of Ce and uranium we have tested it on only two measured magnets, which are too few to give its error."}, "notes": ["The moments are spins alone, and a site's is that within a sphere whose radius is about 0.4 of its atom's shortest bond.", "The values with spin–orbit coupling rest on a further run, with no atom moved and the spins started along c. All the others leave it out. A small change in an actinide's spin doesn't show that the coupling matters little.", "The moments on uranium are the spins alone, without the orbital moment, which opposes the spin and is usually as large or larger. The real moments on uranium, and their order, may be quite different, or they may vanish.", "In our tests on UO₂, CeO₂ and CeF₃, the gap in r²SCAN+U was about 1 to 3 eV too narrow (against the measured gaps in Chen and Kaltsoyannis, J. Phys. Chem. C 126, 11426, 2022; Lukens et al., Chemical Science, 2023; and Itoh et al., Journal of Luminescence, 2009).", "With spin–orbit coupling a gap in r²SCAN+U is usually too narrow, so it needn't be nearer the real one than the gap without."], "caution": "Some of these results are doubtful; see the notes after them.", "structure": {"cell": {"a": 7.234, "b": 9.736, "c": 7.899, "beta": 113.51}, "sites": [["Ba", "4e", 0, 0.338, 0.25], ["Al", "4e", 0, 0.6879, 0.25], ["U", "4a", 0, 0, 0], ["O", "4e", 0, 0.0732, 0.25], ["O", "8f", 0.0912, 0.2056, 0.6153], ["O", "8f", 0.1897, 0.4269, 0.8972]], "relaxed_in": "r²SCAN+U (U = 1 eV on uranium)", "starting_structure": "a calculated one from the Alexandria database"}, "values": {"magnetic_order": "antiferromagnetic", "kind_of_order_is_decided_in_this_method": true, "net_moment_μB_per_formula_unit": 0.0, "site_moments_μB": {"U": [0.89, -0.89]}, "with_spin_orbit": {"sizes_of_spin_moments_μB": {"U": 0.82}}, "without_it_on_the_same_k_points": {"sizes_of_spin_moments_μB": {"U": 0.89}}, "list_of_orders": [{"order": "spins opposed in all of the U–U pairs at 3.95 Å and all at 6.06 Å", "energy_meV_per_magnetic_atom": -2.9}, {"order": "the ground state's order (spins opposed in all of the U–U pairs at 3.95 Å and none at 6.06 Å)", "energy_meV_per_magnetic_atom": -2.8}, {"order": "spins opposed in all of the U–U pairs at 3.95 Å and half at 6.06 Å", "energy_meV_per_magnetic_atom": -2.8}, {"order": "spins opposed in half of the U–U pairs at 3.95 Å and all at 6.06 Å", "energy_meV_per_magnetic_atom": -1.5}, {"order": "parallel spins", "energy_meV_per_magnetic_atom": 0}]}, "ground_state": {"method": "r²SCAN+U", "program": "dft", "energy_above_hull_meV_per_atom": 50}, "notes_on_the_results": {"notes": ["By their coarse meshes of k-points, the list's energies can be several meV off.", "Spins are opposed in all of the U–U pairs at 3.95 Å. The spins form alternating (001) layers, 3.6 Å apart. The pairs that O bridges at over 140° are U–O–U at 3.95 Å (140°), all opposed.", "This is the lowest state found from nine collinear starts. The list's distances and energies, per U, are from rougher runs with fewer k-points, on the structure relaxed from parallel spins. With the full k-points, and relaxed only where that promised a gain, this state lies 2.8 meV per U below parallel spins. Relaxing this order promised next to no gain, so its structure is the one to which the parallel start relaxed. The order that is lowest in the list has no final run to set against this one, so the pattern of the opposed spins is in doubt. The list leaves out further states, from −1.4 up.", "The electrons with a U may settle in several states, and this is the lowest that a search found in this cell."]}}